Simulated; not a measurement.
{"formula": "PdS", "space_group": "P4_2/m", "property": "point defect", "of": {"defect": "interstitial H"}, "method": {"name": "HSE06 supercell at one k-point, with the atoms held where r²SCAN left them after a search in PBEsol, and corrected for its size", "program": "VASP 6.6.1, with our DFT code for the band gap and the permittivities, and pydefect 0.10.1 for the correction", "known_error": "Hydrogen's levels were 0.09 eV from measured ones on average in eight semiconductors."}, "notes": ["This method can miss carriers that trap themselves on low-spin Co in its oxides, so it may miss one on Pd here, and a shallow level may in truth be deep.", "Only its likeliest places were calculated, so a lower one may have been missed. Only the nearest neighbours are listed, so longer bonds may be left out.", "A shallow level's depth isn't the hybrid's own, since the model takes its mass and permittivity from the study in r²SCAN."], "caution": "Some of these results are doubtful; see the notes after them.", "structure": {"cell": {"a": 6.474, "c": 6.636}, "sites": [["Pd", "2c", 0, 0.5, 0], ["Pd", "2e", 0, 0, 0.25], ["Pd", "4j", 0.4681, 0.2573, 0], ["S", "8k", 0.193, 0.3079, 0.2287]], "relaxed_in": "r²SCAN", "starting_structure": "a measured one from the Crystallography Open Database"}, "values": {"host_band_gap_eV": 0.85, "stable_charges": [1, 0], "transition_levels": [{"charges": "+1/0", "above_valence_band_eV": 0.83, "below_conduction_band_eV": 0.02, "kind": "shallow donor"}]}, "ground_state": {"method": "r²SCAN", "program": "our DFT code", "energy_above_hull_meV_per_atom": 0, "magnetic_order": "none"}, "notes_on_the_results": {"notes": ["Charges from +1 to −1 were calculated, in a supercell of 64 atoms whose images lie 11.3 Å apart. There, at one mean-value k-point, away from Γ, VASP relaxed eleven defect structures with PBEsol, and then, with r²SCAN, the best at each charge that the defect held. A relaxation stops, often at its first step in the second functional, once it is predicted to gain under 4 meV more in the first or 8 meV in the second, and that gain is counted. One that runs out of steps may have up to 50 meV left. The size correction (after Kumagai and Oba) uses a static permittivity of 18 to 20 by axis, from our DFT code's perturbation theory with r²SCAN. That functional gives this crystal a direct gap of only 0.29 eV, so the permittivity is a rough one, from a coarse k-mesh that avoids the points of high symmetry.", "VASP then ran HSE06 on two of the defect's structures and on the perfect cell, with the atoms held. Those are the states that were stable in r²SCAN or might become so, and the hybrid hasn't tested any other charge. The valence-band top is the perfect cell's highest level, moved by r²SCAN's step from its k-point to the true top, and the gap of 0.9 eV is HSE06's by our DFT code.", "As the Fermi level rises through the gap, the defect's charge goes from +1 to 0. (+1/0) is shallow: no deeper state of its electron was found, and a hydrogen-like model with a calculated band mass of 0.41 free-electron masses binds it by roughly 0.016 eV. No negative state was found to be stable in the gap.", "Counting from the valence-band top, the study from r²SCAN's energies, in the same gap, has (+1/0) shallow, about 0.016 eV from the conduction-band bottom by a hydrogen-like model.", "At a charge of +1, it has 2 Pd at 1.69 Å.", "In HSE06 some of the charge is in a band at a charge of 0, so that state is left out.", "These further numbers aren't settled. A state at a charge of 0 isn't counted, since some of the charge is in a band. If it is counted, then by HSE06's own states, at +1 and 0, (+1/0) lies 0.20 eV inside the conduction band. The energy of so spread an electron depends on the cell. At its one k-point, the perfect crystal's lowest empty level lies 0.49 eV above the conduction-band bottom, and the electron gains up to 0.12 eV by exchange with itself.", "The remaining notes are on the crystal's structure and ground state.", "In r²SCAN, a gap as narrow as this crystal's is often half the real one, or less."]}, "run_times": {"this_property": ["Our DFT code, r²SCAN single point (16 atoms, 36 k-points): 7 s on 4 vCPUs (Intel Xeon 6975P-C).", "Our DFT code, HSE06 single point with band energies (16 atoms, 54 k-points, bands at 4 k-points): 82 s on 16 vCPUs (AMD EPYC).", "Our DFT code, HSE06 single point (16 atoms, 54 k-points): 77 s on 16 vCPUs (Intel Xeon).", "Our DFT code, r²SCAN single point with band energies (16 atoms, 5×5×5 k-mesh, bands at 4 k-points): 16 s on 4 vCPUs (Intel Xeon Platinum 8488C).", "Our DFT code, r²SCAN DFPT permittivity and Born charges with their ground state (16 atoms, 32 k-points): 11 min on 4 vCPUs (Intel Xeon Platinum 8488C).", "Our DFT code, r²SCAN DFPT Γ-point phonons with their ground state (16 atoms, 32 k-points): 68 min on 4 vCPUs (Intel Xeon Platinum 8259CL).", "pydefect, finite-size charge corrections, 12 runs: 2 to 3 s each on 4 vCPUs (AMD EPYC), summing to 30 s.", "Its runs, timed or not, include those on the perfect crystal, and the semilocal search for the defect's structures."]}}